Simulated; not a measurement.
{"formula": "Ba4Cr2WMoO12", "space_group": "R-3m", "property": "phonon spectrum", "method": {"name": "harmonic phonons by finite displacements in r²SCAN+U", "program": "Our DFT code for the forces and phonopy 4.13 for the interpolation, with our own scripts for the force constants and sums", "known_error": "In our tests of r²SCAN, 11 of 136 crystals with a measured structure had an imaginary mode, and in 7 crystals whose lowest mode was at 20i to 73i cm⁻¹, VASP's lay within 9 cm⁻¹ of it."}, "notes": ["The force constants are from frozen waves at 4 distinct wavevectors, on a superlattice that is at least 11 Å across.", "The LO–TO splitting is from Born charges and ε∞ found by perturbation theory in our DFT code with PBEsol+U, on the crystal as relaxed in PBEsol+U, with a U of 2.8 eV on Cr, 4.38 eV on Mo and 6.2 eV on W, so the longitudinal modes and the highest frequency are less sure than the rest.", "The zone's boundary is listed only where a wave doubles the cell.", "The dispersion's lines are in the reciprocal axes of the conventional cell, and run from Γ up to the wave that doubles the primitive cell. A point with * is interpolated, which is least sure for the lowest branches, and can make a real mode imaginary. At ζ = 0 the longitudinal modes have their shift for that direction.", "A negative frequency is an imaginary one.", "Wavevectors q are in the reciprocal axes of the conventional cell.", "The values leave out spin–orbit coupling.", "The remaining notes are on the crystal's structure and ground state.", "The gap in r²SCAN+U may be too narrow, but a U on Mo or W can also open a gap in a crystal that is really a metal.", "r²SCAN+U can choose the wrong magnetic order, or give one to a crystal that really has none."], "caution": "Some of these results are doubtful; see the notes after them.", "structure": {"cell": {"a": 5.67, "c": 28.014}, "sites": [["Ba", "6c", 0, 0, 0.1271], ["Ba", "6c", 0, 0, 0.3769], ["Cr", "6c", 0, 0, 0.249], ["W", "3a", 0, 0, 0], ["Mo", "3b", 0, 0, 0.5], ["O", "18h", 0.1612, 0.8388, 0.9604], ["O", "18h", 0.1658, 0.8342, 0.2103]], "relaxed_in": "r²SCAN+U (U = 1 eV on Cr, 3 eV on W and 2.7 eV on Mo)", "starting_structure": "a calculated one from the Materials Project"}, "values": {"has_imaginary_modes": null, "most_imaginary_frequency_cm-1": null, "most_imaginary_at": null, "highest_frequency_cm-1": null, "optical_frequencies_at_gamma_cm-1": null, "frequencies_at_zone_boundary_cm-1": null, "dispersion_cm-1": null, "density_of_states": null, "mean_frequency_cm-1": null, "zero_point_energy_meV_per_atom": null, "vibrational_entropy_J_per_K_mol_atoms": null, "isochoric_heat_capacity_J_per_K_mol_atoms": null}, "ground_state": {"method": "r²SCAN+U", "program": "our DFT code", "energy_above_hull_meV_per_atom": 23, "magnetic_order": "antiferromagnetic"}, "notes_on_the_results": {"notes": ["There are imaginary modes at 4 of the 4 wavevectors that were calculated. The lowest calculated mode is 1780i cm⁻¹ at q = (1/2, 0, 1/2). It has 98% of its kinetic energy on O. O moves furthest. So the crystal, as calculated, would distort at 0 K. But the noise in the force constants is put at 7.73 eV/Å², far above the usual. With a Hubbard U that can mean that the slightest shifts rearrange the electrons, so that the forces aren't proportional to them. The size of that frequency then means little.", "The optical frequencies at Γ are without the shift of the longitudinal modes, which takes none above the highest.", "The sums over the modes don't count as values, since they need every mode to be real. With every imaginary mode, which is 6.6% of all, taken as a real one of the same size, the sums over the zone give a mean frequency of 353 cm⁻¹, a zero-point energy of 65.6 meV per atom, and at 298 K an entropy of 21.0 and a heat capacity of 19.4 J/(K·mol of atoms).", "With a Hubbard U, so large an imaginary mode, beside unusually noisy force constants, probably means that the electrons' calculated state is itself unstable, or nearly so, to an order of charges or orbitals that its cell or symmetry leaves out. It then doesn't show that the real crystal distorts. So none of its frequencies counts as a value.", "The forces are those of its calculated antiferromagnetic order at 0 K."]}, "run_times": {"this_property": ["Our DFT code, r²SCAN+U single point, 65 runs (spin-polarised): from 44 s (40 atoms, 128 k-points) to 78 min (80 atoms, 64 k-points) on 16 vCPUs (AMD EPYC), summing to 19 h.", "Our DFT code, PBEsol+U single point, 2 runs (40 atoms, 16 k-points, spin-polarised): 28 to 29 s each on 4 vCPUs (AMD EPYC).", "Our DFT code, PBEsol+U single point, 2 runs (40 atoms, spin-polarised): 20 s (100 k-points) and 28 s (128 k-points) on 16 vCPUs (AMD EPYC).", "Our DFT code, PBEsol+U search for the lowest filling of the orbitals (40 atoms, 16 k-points, spin-polarised, light settings): 67 s on 16 vCPUs (AMD EPYC).", "Our DFT code, PBEsol+U relaxation (40 atoms, 49 k-points, spin-polarised, 7 steps): 30 s on 16 vCPUs (AMD EPYC).", "Our DFT code, PBEsol+U single point with band energies, 2 runs (40 atoms, 100 k-points, spin-polarised): 17 s (bands at 21 k-points) and 34 s (bands at 41 k-points) on 16 vCPUs (AMD EPYC).", "Our DFT code, PBEsol+U DFPT permittivity and Born charges with their ground state (40 atoms, 64 k-points, further k-points of its own for the field's response, spin-polarised): 3.3 min on 16 vCPUs (AMD EPYC).", "phonopy, phonon spectrum and thermal properties from given force constants (20 atoms): 14 s on 4 vCPUs (Intel Xeon).", "phonopy, phonon density of states from given force constants (20 atoms): 7 s on 4 vCPUs (Intel Xeon).", "phonopy, phonon dispersion from given force constants (20 atoms): 2 s on 4 vCPUs (Intel Xeon).", "Together these used 306 vCPU-hours."]}}